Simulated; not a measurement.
{"formula": "TiFeP", "space_group": "P2_1/m", "property": "electric field gradients and quadrupole couplings", "method": {"name": "r²SCAN", "program": "dft", "known_error": "In our tests on 74 crystals, none a known magnet or with a U, 83 quadrupole couplings lay typically 10% from the measured ones, but small ones can be far off, and in four salts with nearly degenerate d orbitals Fe's Mössbauer splittings were mostly 1.6 to 3 times too large."}, "notes": ["The gradients are for atoms at rest. Vzz is the tensor's principal value of largest size. A coupling is the size of eQVzz/h, for the isotope's tabulated quadrupole moment Q (Stone, IAEA, INDC(NDS)-0833, 2021). A site's number counts its element's sites in the structure's order.", "The gradients are those of the magnetic state, whose order, uneven filling of the orbitals or slight distortion can give a site a gradient or an asymmetry that the structure's symmetry forbids. Where it makes a site's atoms differ, the largest is given. An NQR line leaves out the hyperfine field of that order, which would split it.", "The remaining notes are on the crystal's structure and ground state.", "r²SCAN puts the magnetic metals Cr, Fe and Co too low in energy beside many of their compounds, so one that has been made can seem unstable, most of all where that element is among its competing phases.", "r²SCAN can give a metal moments that are too large, or that the real one lacks, and can choose the wrong order."], "caution": "Some of these results are doubtful; see the notes after them.", "structure": {"cell": {"a": 6.193, "b": 3.417, "c": 10.655, "beta": 90.15}, "sites": [["Ti", "2e", 0.032, 0.25, 0.2139], ["Ti", "2e", 0.536, 0.25, 0.1164], ["Ti", "2e", 0.6497, 0.25, 0.4173], ["Fe", "2e", 0.009, 0.25, 0.5878], ["Fe", "2e", 0.1371, 0.25, 0.957], ["Fe", "2e", 0.633, 0.25, 0.706], ["P", "2e", 0.2455, 0.25, 0.4178], ["P", "2e", 0.2645, 0.25, 0.7513], ["P", "2e", 0.7564, 0.25, 0.9141]], "relaxed_in": "r²SCAN", "starting_structure": "a calculated one from the Alexandria database"}, "values": {"sites": {"Ti1": {"Vzz_1e21_V_per_m2": -1.85, "asymmetry": 0.83, "Vzz_axis": "at 19° to its shortest bond (to P)", "isotope": "49Ti", "quadrupole_coupling_size_MHz": 11.0, "highest_NQR_line_MHz": 2.19}, "Ti2": {"Vzz_1e21_V_per_m2": 0.92, "asymmetry": 0.55, "Vzz_axis": "at 44° to its shortest bond (to P)", "isotope": "49Ti", "quadrupole_coupling_size_MHz": 5.47, "highest_NQR_line_MHz": 1.13}, "Ti3": {"Vzz_1e21_V_per_m2": -2.12, "asymmetry": 0.74, "Vzz_axis": "along a (towards a neighbouring P)", "isotope": "49Ti", "quadrupole_coupling_size_MHz": 12.7, "highest_NQR_line_MHz": 2.56}, "Fe1": {"Vzz_1e21_V_per_m2": 2.23, "asymmetry": 0.67}, "Fe2": {"Vzz_1e21_V_per_m2": -1.76, "asymmetry": 0.07}, "Fe3": {"Vzz_1e21_V_per_m2": -3.02, "asymmetry": 0.26}, "P1": {"Vzz_1e21_V_per_m2": 1.22, "asymmetry": 0.21}, "P2": {"Vzz_1e21_V_per_m2": -1.66, "asymmetry": 0.07}, "P3": {"Vzz_1e21_V_per_m2": -1.47, "asymmetry": 0.93}}}, "ground_state": {"method": "r²SCAN", "program": "dft", "energy_above_hull_meV_per_atom": 21, "magnetic_order": "ferrimagnetic"}, "notes_on_the_results": {"notes": ["At Fe1, Fe2, Fe3, P1, P2 and P3, a coarser mesh of k-points may change the gradient by up to a quarter, or by 0.04 × 10²¹ V/m² where it is small.", "Where the asymmetry is near 1, Vzz's sign and axis say little.", "The remaining notes are on the crystal's structure and ground state.", "The crystal lies 21 meV per atom above another structure of this formula, one from the Materials Project in space group P-62m."]}, "run_times": {"this_property": ["r²SCAN single point with electric field gradients, 2 runs (18 atoms, spin-polarised): 2.5 min (396 k-points) and 4.8 min (864 k-points) on 16 vCPUs (Intel Xeon)."]}}